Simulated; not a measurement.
{"formula": "CrRuIrAl", "space_group": "F-43m", "property": "magnetic ordering temperature, exchange couplings and magnons", "method": {"name": "r²SCAN linear response, with a classical Monte Carlo", "program": "The DFT code and UppASD 6.0.2"}, "notes": ["The spins are turned slightly, with all the electrons free to relax, and the energy is mapped on E = −Σ J e·e over pairs of unit vectors, so a positive J favours parallel spins.", "The Curie–Weiss temperature is much rougher than an ordering temperature, and can have the wrong sign where couplings compete.", "A coupling's neighbours are the number of such pairs that an atom of its first site has, on average.", "With the same couplings, quantum spins S would have mean-field and Curie–Weiss temperatures (S + 1)/S times as large as these classical ones.", "The values leave out spin–orbit coupling.", "The remaining notes are on the crystal's structure and ground state.", "In an intermetallic compound, boride, carbide or silicide of a transition metal, the gap in r²SCAN can be too wide as well as too narrow.", "r²SCAN can choose the wrong magnetic order, or give one to a crystal that really has none."], "caution": "Some of these results are doubtful; see the notes after them.", "values": {"neel_temperature_K": 34, "mean_field_temperature_K": 96, "curie_weiss_temperature_K": -405, "model_keeps_the_order": true, "magnon_bandwidth_meV": 35, "fastest_magnon_speed_km_per_s": 21, "mean_spins_with_what_they_induce_μB": {"Cr": 2.09}, "chief_couplings": [{"pair": "Cr–Cr", "distance_Å": 4.23, "neighbours": 12, "spins": "67% opposed", "J_meV": -6.96}, {"pair": "Cr–Cr", "distance_Å": 5.98, "neighbours": 6, "spins": "33% opposed", "J_meV": -2.92}, {"pair": "Cr–Cr", "distance_Å": 7.32, "neighbours": 8, "spins": "parallel", "J_meV": 0.24}, {"pair": "Cr–Cr", "distance_Å": 7.32, "neighbours": 16, "spins": "half opposed", "J_meV": 0.07}, {"pair": "Cr–Cr", "distance_Å": 8.45, "neighbours": 4, "spins": "parallel", "J_meV": -0.5}, {"pair": "Cr–Cr", "distance_Å": 8.45, "neighbours": 8, "spins": "opposed", "J_meV": -0.34}, {"pair": "Cr–Cr", "distance_Å": 11.95, "neighbours": 6, "spins": "parallel", "J_meV": -0.35}]}, "structure": {"cell": {"a": 5.977}, "sites": [["Cr", "4a", 0, 0, 0], ["Ru", "4c", 0.25, 0.25, 0.25], ["Ir", "4d", 0.75, 0.75, 0.75], ["Al", "4b", 0.5, 0.5, 0.5]], "relaxed_in": "r²SCAN", "starting_structure": "a calculated one from the Alexandria database"}, "ground_state": {"method": "r²SCAN", "program": "dft", "energy_above_hull_meV_per_atom": 0, "magnetic_order": "antiferromagnetic"}, "notes_on_the_results": {"notes": ["In this calculation it is an insulator, with a gap of 0.39 eV. That is judged on a k-mesh, between whose points so narrow a gap may close.", "All of one atom's couplings add up to: Cr +22.0 meV. In such a sum each counts as positive where it favours this order. The model fades them out between 7 and 14 Å, and each sum is of the faded ones, though the chief couplings are given whole. Pairs that the crystal's symmetry relates have different couplings in this order, which no Heisenberg model on a rigid lattice would give. The couplings are therefore averaged, and then add up to: Cr +24.7 meV. In the model, parallel spins lie 65 meV per spin above this order, with the structure held.", "In the model this order is stable against every small turn, so no spiral, canting or other order lies lower. That is for the averaged couplings. With those that were calculated, a small turn lowers this order's energy. But the DFT code, with all the couplings that its k-mesh gives and none faded out, warned that the order is unstable. So it is doubtful that the order holds, though the model keeps it.", "Couplings that oppose this order cancel 64% of those that favour it. The Monte Carlo's figure is sensitive to errors in that share.", "The magnons are from linear spin-wave theory without anisotropy. The lowest branch's long waves travel at up to 8.2 km/s. Another branch, with little or no gap, reaches 21 km/s, by the same theory in our own scripts. The second is taken as the magnons' speed.", "The response is on a k-mesh of 147 points, with a smearing of 0.05 eV.", "For Cr, Mn, Fe and Ni, r²SCAN's couplings are usually too strong (judging by Alaei et al., arXiv:2504.15764). Classical spins order too low, which partly hides that in the temperature."]}, "run_times": {"this_property": ["r²SCAN single point (16 atoms, 75 k-points, spin-polarised, light settings): 16 s on 4 vCPUs (Intel Xeon).", "r²SCAN single point with exchange couplings (16 atoms, 147 k-points, spin-polarised): 5.2 min on 16 vCPUs (Intel Xeon).", "UppASD, classical Heisenberg Monte Carlo temperature scan with the model's ground state and spin waves (4 spins and 400 couplings per cell, supercells of some thousands of spins): 9.6 min on 2 vCPUs (AMD EPYC).", "Together these used 1.7 vCPU-hours."]}}